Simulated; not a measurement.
{"formula": "Ce2InGe2", "space_group": "P4/mbm", "property": "a calculation that gave no result", "of": {"calculation": "a slab", "settings": {"faces": 3, "most_electrons": 2100, "hybrid_electrons": 1200, "states": true, "thickness": 12, "hybrid": false}, "face": "(1 0 0)", "cut": "2 of 2"}, "method": {"name": "a slab, for the crystal as relaxed in r²SCAN", "program": "dft"}, "notes": ["The remaining notes are on the crystal's structure and ground state.", "r²SCAN leaves the 4f electron of trivalent Ce at the Fermi level, which can make an insulator a metal. A partly filled 4f shell has several states in r²SCAN, and a calculation can end in one that is up to 0.1 eV per atom above the lowest.", "r²SCAN can give a metal moments that are too large, or that the real one lacks, and can choose the wrong order."], "caution": "The crystal's structure or ground state is in some doubt; see the notes after the results.", "structure": {"cell": {"a": 7.578, "c": 4.37}, "sites": [["Ce", "4g", 0.1814, 0.6814, 0], ["In", "2b", 0, 0, 0.5], ["Ge", "4h", 0.3832, 0.8832, 0.5]], "relaxed_in": "r²SCAN", "starting_structure": "a measured one from the Crystallography Open Database"}, "ground_state": {"method": "r²SCAN", "program": "dft", "energy_above_hull_meV_per_atom": 0, "magnetic_order": "antiferromagnetic", "kind_of_order_is_decided_in_this_method": false}, "notes_on_the_results": {"notes": ["The slab of (1 0 0) gave no values. A run needed more time or memory than it was given.", "The remaining notes are on the crystal's structure and ground state.", "The magnetic order is undecided, since the lowest states are too close to rank with confidence."]}, "run_times": {"this_calculation": ["The learned potential PET-OMat, first guess at the structure, which DFT may not use (20 atoms): 10 s on 4 vCPUs (AMD EPYC).", "The learned potential PET-OMat, screening and relaxations of candidate slabs, 4 runs: from 35 s (at most 96 atoms, 1 face) to 1.7 min (at most 96 atoms, 9 faces) on 16 vCPUs (AMD EPYC), summing to 4.7 min.", "r²SCAN relaxation in a fixed cell, with its SCF unconverged, 5 runs (spin-polarised, cell with vacuum): from 32 min (20 atoms, 36 k-points) to 89 min (40 atoms, 27 k-points) on 16 vCPUs (Intel Xeon), summing to 5.0 h.", "r²SCAN relaxation in a fixed cell, with its SCF unconverged (80 atoms, 18 k-points, spin-polarised, cell with vacuum): 2.8 h on 32 vCPUs (AMD EPYC).", "r²SCAN relaxation in a fixed cell, unfinished, 4 runs (spin-polarised, cell with vacuum): from 5.0 h (40 atoms, 27 k-points) to 5.0 h (80 atoms, 18 k-points) on 32 vCPUs (Intel Xeon), summing to 20 h.", "r²SCAN relaxation in a fixed cell (20 atoms, 36 k-points, spin-polarised, cell with vacuum, 5 steps): 80 min on 32 vCPUs (Intel Xeon).", "r²SCAN single point, with its SCF unconverged (20 atoms, 78 k-points, spin-polarised, cell with vacuum): 29 min on 16 vCPUs (Intel Xeon).", "r²SCAN single point (20 atoms, 78 k-points, spin-polarised, cell with vacuum): 83 min on 32 vCPUs (Intel Xeon).", "r²SCAN single point (20 atoms, 546 k-points, spin-polarised): 17 min on 16 vCPUs (Intel Xeon).", "r²SCAN relaxation in a fixed cell, out of memory, 2 runs (spin-polarised, cell with vacuum): 2 s (40 atoms, 20 k-points) and 6 s (80 atoms, 18 k-points) on 32 vCPUs (Intel Xeon).", "Together these used 912 vCPU-hours."]}}